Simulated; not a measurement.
{"formula": "Pd4Au4Bi", "space_group": "I4/mmm", "property": "relaxed structure and formation energy", "method": {"name": "r²SCAN", "program": "dft", "known_error": "On alloys and other crystals with few anions or none in our tests, it missed measured formation enthalpies by 0.05 eV per atom and volumes by 1.5% on average. Its competing phases and elements may have used any of our builds. Put on one zero, their energies agreed within 0.13 meV per atom in nine of ten, but about one magnetic run in fifty ended in another state."}, "notes": ["A learned potential took the relaxation's first steps, and DFT finished it. No distortion of lower symmetry was looked for, except any that an order of spins or orbitals brings, so the crystal may be unstable against one.", "The values with spin–orbit coupling rest on a further run, with no atom moved. All the others leave it out. In our tests on four compounds of Pb, formation energies lay 0.12 eV per atom below measured enthalpies on average without the coupling, and 0.03 below with it.", "The hull is built from a list of measured and predicted phases of these elements, in the same method. Most of those were relaxed by a learned potential and then loosely by DFT, which in a few left the potential's cell as it was.", "In our tests the cohesive energies of 22 transition metals missed by 0.4 eV per atom on average, and a compound carries its elements' errors in proportion.", "Without spin–orbit coupling, which lowers free atoms of Tl, Pb, Bi and Po, the cohesive energy is too high.", "The states at the Fermi level are averaged over about 0.1 eV.", "The formation energy is relative to fcc Pd (ferromagnetic in r²SCAN, unlike the real metal; the moments lower that metal by about 10 meV per Pd atom), fcc Au and rhombohedral Bi.", "Our list of phases has no other structure of this formula, so none was compared."], "values": {"formation_energy_eV_per_atom": -0.12, "energy_above_hull_meV_per_atom": 40, "cohesive_energy_eV_per_atom": 3.72, "band_gap_eV": 0.0, "states_at_fermi_level_per_eV_per_atom": 0.34, "unenhanced_sommerfeld_coefficient_mJ_per_K2_per_mol_of_atoms": 0.79, "density_g_per_cm3": 15.3, "volume_Å3_per_atom": 17.16, "magnetic_order": "none", "formation_energy_with_spin_orbit_eV_per_atom": -0.096, "band_gap_with_spin_orbit_eV": 0.0, "states_at_fermi_level_with_spin_orbit_per_eV_per_atom": 0.36, "dimensions_of_bonding": 3, "is_polar": false, "nearest_neighbours_Å": {"Pd–Pd": 2.85, "Au–Au": 2.86, "Pd–Bi": 2.9}, "neighbours": {"Pd": "4 Pd (2 at 2.85 and 2 at 2.96 Å), 6 Au (4 at 2.89 and 2 at 2.90 Å) and 2 Bi at 2.90 Å [cuboctahedron]", "Au": "5 Au (4 at 2.86 and 1 at 2.88 Å), 6 Pd (4 at 2.89 and 2 at 2.90 Å) and 1 Bi at 2.94 Å [cuboctahedron]", "Bi": "8 Pd at 2.90 Å and 4 Au at 2.94 Å [cuboctahedron]"}, "lowest_mixture_of_other_formulas": [{"formula": "Pd3Au8", "space_group": "C2/m", "share_of_atoms": 0.611, "formation_energy_eV_per_atom": -0.099, "structure_is_from": "Alexandria"}, {"formula": "Pd5Bi2", "space_group": "C2/m", "share_of_atoms": 0.389, "formation_energy_eV_per_atom": -0.256, "structure_is_from": "the Materials Project"}], "energy_above_that_mixture_meV_per_atom": 40}, "structure": {"cell": {"a": 8.763, "c": 4.023}, "sites": [["Pd", "8h", 0.3313, 0.3313, 0], ["Au", "8i", 0.3357, 0, 0], ["Bi", "2a", 0, 0, 0]], "relaxed_in": "r²SCAN", "before_relaxation": {"source": "a calculated one from the Alexandria database", "space_group": "I4/mmm", "cell": {"a": 8.833, "c": 4.076}, "sites": [["Pd", "8h", 0.331, 0.331, 0], ["Au", "8i", 0.3355, 0, 0], ["Bi", "2a", 0, 0, 0]]}}, "notes_on_the_results": {"notes": ["The relaxed crystal is itself among the listed phases, one from Alexandria.", "No lower state came from starting with parallel spins."]}, "run_times": {"relaxation_and_ground_state": ["The learned potential PET-MAD, first guess at the structure, which DFT may not use (9 atoms): 10 s on 4 vCPUs (Intel Xeon).", "r²SCAN single point, 5 runs (9 atoms): from 9 s (192 k-points, light settings) to 18 s (648 k-points) on 4 vCPUs (AMD EPYC), summing to 62 s.", "r²SCAN relaxation (9 atoms, 320 k-points, 7 steps): 9 s on 16 vCPUs (AMD EPYC).", "r²SCAN single point with band energies (9 atoms, 320 k-points, bands at 150 k-points): 9 s on 16 vCPUs (AMD EPYC).", "r²SCAN single point with density of states (9 atoms, 192 k-points, 1,536-point k-mesh for the density of states): 23 s on 4 vCPUs (AMD EPYC).", "r²SCAN+SOC single point with density of states (9 atoms, 192 k-points, 1,536-point k-mesh for the density of states): 27 s on 16 vCPUs (AMD EPYC).", "Together these used 18 vCPU-minutes."]}}